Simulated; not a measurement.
{"formula": "Ti3Cu4Al2", "space_group": "P-3m1", "property": "magnetic moments under pressure", "method": {"name": "r²SCAN, from cells of slightly less and more volume with the shape and atoms relaxed, at 0 K", "program": "dft", "known_error": "In our tests of r²SCAN on three strongly magnetic metals, the net moment's fall with pressure was within 12% of the measured one in two of them, but three times too small in YFe₂, and in 29 crystals whose d ln m/d ln V was 1 or more, another meta-GGA found no magnetic order in half, and typically differed by a factor of two in the rest."}, "notes": ["The remaining notes are on the crystal's structure and ground state.", "r²SCAN can give a metal moments that are too large, or that the real one lacks, and can choose the wrong order."], "caution": "The crystal's structure or ground state is in some doubt; see the notes after the results.", "structure": {"cell": {"a": 4.263, "c": 7.957}, "sites": [["Ti", "1a", 0, 0, 0], ["Ti", "2d", "1/3", "2/3", 0.4227], ["Cu", "2c", 0, 0, 0.3375], ["Cu", "2d", "1/3", "2/3", 0.0961], ["Al", "2d", "1/3", "2/3", 0.7782]], "relaxed_in": "r²SCAN", "starting_structure": "a calculated one from the Alexandria database"}, "values": {"log_moment_slope_with_log_volume": 0.61, "hydrostatic_bulk_modulus_GPa": 139}, "ground_state": {"method": "r²SCAN", "program": "dft", "energy_above_hull_meV_per_atom": 27, "magnetic_order": "antiferromagnetic", "kind_of_order_is_decided_in_this_method": false}, "notes_on_the_results": {"notes": ["With 2% less and more volume (steps of 0.02 in ln V), and the shape and atoms relaxed, in the same magnetic order, the pressure changes by +2.91 and −2.66 GPa, which is a bulk modulus of 139 GPa. Each 1% of volume changes a by 0.33% and c by 0.33%.", "The integral of the spin density's size, which is 0.26 μB per atom, changes by −1.21% when squeezed and by +1.25% when stretched, so d ln m/d ln V is 0.61.", "The remaining notes are on the crystal's structure and ground state.", "The magnetic order is undecided, since the lowest states are too close to rank with confidence."]}, "run_times": {"this_property": ["r²SCAN relaxation in a fixed cell, 5 runs (18 atoms, 450 k-points, spin-polarised): from 37 s (1 step) to 83 s (4 steps) on 16 vCPUs (AMD EPYC), summing to 4.9 min."]}}